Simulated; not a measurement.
{"formula": "Rb2AgBr3Cl", "space_group": "Amm2", "property": "band gap", "method": {"name": "HSE06, without phonons or spin–orbit coupling", "program": "dft", "known_error": "We have no test on such magnets, and in our tests on 44 magnetic insulators of 3d metals HSE06 missed the measured gap by 0.7 eV on average."}, "notes": ["Whether the gap is direct is judged in the zone of the magnetic cell, which is twice as large as the crystal's primitive cell and folds its bands.", "The remaining notes are on the crystal's structure and ground state.", "A non-collinear magnetic order, of which none was calculated, may be lower.", "r²SCAN+rVV10 can choose the wrong magnetic order, or give one to a crystal that really has none."], "structure": {"cell": {"a": 4.332, "b": 10.438, "c": 10.918}, "sites": [["Rb", "4d", 0, 0.239, 0], ["Ag", "2b", 0.5, 0, 0.252], ["Br", "2b", 0.5, 0, 0.4869], ["Br", "4e", 0.5, 0.2477, 0.2508], ["Cl", "2b", 0.5, 0, 0.0263]], "relaxed_in": "r²SCAN+rVV10", "starting_structure": "a calculated one from the Open Quantum Materials Database"}, "values": {"band_gap_eV": 1.29, "gap_type": "indirect", "least_direct_gap_eV": 1.38, "sizes_of_the_largest_moments_within_atomic_spheres_μB": {"Ag": 0.32, "Br": 0.14, "Cl": 0.1}}, "ground_state": {"method": "r²SCAN+rVV10", "program": "dft", "energy_above_hull_meV_per_atom": 49, "band_gap_eV": 0.47, "magnetic_order": "antiferromagnetic"}, "run_times": {"this_property": ["HSE06 single point with band energies (14 atoms, 16 k-points, bands at 3 k-points, spin-polarised): 86 s on 16 vCPUs (Intel Xeon)."]}}